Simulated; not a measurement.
{"formula": "GaO", "space_group": "P4_12_12", "property": "lattice thermal conductivity", "of": {"temperature_K": 300}, "method": {"name": "the phonons' Boltzmann equation with three-phonon, four-phonon and isotope scattering, and wave-like tunnelling between branches, on forces from r²SCAN", "program": "The DFT code, phono3py 4.13 and FourPhonon 1.3, with our own scripts for the force constants", "known_error": "In our test of r²SCAN near 300 K on 44 crystals that are bonded in three dimensions, it lay typically 13% above single crystals' measured values and 50% above polycrystals', and one in ten was off by a factor of 2."}, "notes": ["The conductivity is a mean over directions, for the perfect lattice as it is at 0 K, whether or not that survives to this temperature.", "The force constants were fitted to the forces in 86 randomly displaced supercells, with Born charges found by perturbation theory with r²SCAN.", "The strongest bonds set the cubic forces' share, which says little of a loosely held atom.", "The carriers' medians are weighted by the heat that each mode carries, and that of the free path needn't be the product of the other two. These medians follow whichever modes still carry the heat, so more scattering can raise them.", "Branches are counted from the lowest at each wavevector.", "The phonons' mesh has 405 wavevectors, and a listed mode's share of the heat is that of all its equivalent wavevectors together. The modes nearest Γ also stand for the longer waves that the mesh misses, so their shares, and those of the lowest frequencies, depend on the mesh.", "Tunnelling between branches is in the conductivity, and is left out of the shares of the heat and of the medians.", "The grains' walls are taken to scatter every phonon. The values by axis within one grain have the bulk crystal's tunnelling.", "Wavevectors q are in the reciprocal axes of the conventional cell.", "The remaining notes are on the crystal's structure and ground state.", "The crystal lies 61 meV per atom above another structure of this formula, one from our own calculations in space group Pbca.", "The gap in r²SCAN is typically 20 to 30% too narrow, by our tests."], "values": {"conductivity_W_per_m_K": 9.0, "conductivity_by_axis_W_per_m_K": {"a": 8.0, "b": 8.0, "c": 11}, "isotopically_pure_conductivity_W_per_m_K": 9.0, "conductivity_in_100_nm_grains_W_per_m_K": 4.9, "conductivity_by_axis_within_one_100_nm_grain_W_per_m_K": {"a": 4.2, "b": 4.2, "c": 6.2}, "frequency_below_which_heat_is_carried_in_100_nm_grains_cm-1": {"50%": 70, "90%": 213}, "percent_of_heat_by_the_lowest_three_branches_in_100_nm_grains": 56, "lattice_thermal_diffusivity_mm2_per_s": 4.5, "isochoric_heat_capacity_MJ_per_m3_K": 2.01, "heat_carriers": {"median_free_path_nm": 83, "median_speed_km_per_s": 2.8, "median_lifetime_ps": 27, "percent_of_heat_capacity_that_carries_half_the_heat": 0.78}, "frequency_below_which_heat_is_carried_cm-1": {"50%": 50, "90%": 143}, "percent_of_heat_by_frequency_cm-1": {"0 to 25": 13, "25 to 50": 38, "50 to 75": 24, "75 to 100": 7, "100 to 125": 7, "125 to 150": 2, "150 to 175": 1, "175 to 200": 2, "200 to 225": 2, "over 225": 5}, "percent_of_heat_by_branch": {"1": 33, "2": 31, "3": 9, "4": 7, "5": 2, "6": 1, "7 to 48": 17}, "modes_that_carry_the_most_heat": [{"branch": 1, "at": "q = (1/9, 0, 0)", "equivalent_wavevectors": 4, "frequency_cm-1": 22, "speed_km_per_s": 3.1, "lifetime_ps": 210, "percent_of_heat": 6.5}, {"branch": 2, "at": "q = (1/9, 0, 0)", "equivalent_wavevectors": 4, "frequency_cm-1": 26, "speed_km_per_s": 3.6, "lifetime_ps": 140, "percent_of_heat": 6.0}, {"branch": 1, "at": "q = (1/9, 0, 1/5)", "equivalent_wavevectors": 8, "frequency_cm-1": 29, "speed_km_per_s": 2.8, "lifetime_ps": 97, "percent_of_heat": 4.5}, {"branch": 2, "at": "q = (1/9, 0, 1/5)", "equivalent_wavevectors": 8, "frequency_cm-1": 34, "speed_km_per_s": 3.2, "lifetime_ps": 71, "percent_of_heat": 4.4}, {"branch": 2, "at": "q = (1/9, 1/9, 1/5)", "equivalent_wavevectors": 8, "frequency_cm-1": 40, "speed_km_per_s": 3.0, "lifetime_ps": 78, "percent_of_heat": 3.6}, {"branch": 1, "at": "q = (0, 0, 1/5)", "equivalent_wavevectors": 2, "frequency_cm-1": 23, "speed_km_per_s": 3.1, "lifetime_ps": 180, "percent_of_heat": 3.2}, {"branch": 1, "at": "q = (1/9, 1/9, 1/5)", "equivalent_wavevectors": 8, "frequency_cm-1": 28, "speed_km_per_s": 2.6, "lifetime_ps": 79, "percent_of_heat": 2.7}, {"branch": 2, "at": "q = (0, 0, 1/5)", "equivalent_wavevectors": 2, "frequency_cm-1": 24, "speed_km_per_s": 2.9, "lifetime_ps": 150, "percent_of_heat": 2.4}], "heat_capacity_weighted_anharmonic_linewidth_percent_of_frequency": 1.7, "cubic_forces_at_classical_thermal_displacements_percent_of_harmonic": 16, "four_phonon_percent_of_heat_carrying_phonons_scattering": 13, "tunnelling_percent_of_conductivity": 4}, "structure": {"cell": {"a": 5.351, "c": 8.961}, "sites": [["Ga", "8b", 0.0532, 0.1641, 0.1523], ["O", "8b", 0.0587, 0.7375, 0.4604]], "relaxed_in": "r²SCAN", "starting_structure": "a calculated one from the Alexandria database"}, "ground_state": {"method": "r²SCAN", "program": "dft", "energy_above_hull_meV_per_atom": 61, "magnetic_order": "none"}, "notes_on_the_results": {"notes": ["The conductivity would be 15% higher without four-phonon scattering, and 1% lower in the relaxation-time approximation.", "Our own correction for the longest sound waves, which phono3py's mesh samples poorly, gives 16% of the conductivity.", "Tunnelling isn't calculated again for the mean values without four-phonon scattering, with one isotope of each element and in grains, but is held at 0.33 W/(m K).", "By the fitted force constants, the lowest optical mode at Γ is 54 cm⁻¹, moving the atoms mostly perpendicular to c, with 64% of its kinetic energy on Ga and 36% on O; and the lowest mode of the waves that double the cell, at Z, is 53 cm⁻¹, moving the atoms mostly perpendicular to c, with 86% of its kinetic energy on Ga and 14% on O.", "A separate calculation of its harmonic spectrum, by frozen waves, found no imaginary mode at its own wavevectors."]}, "run_times": {"this_property": ["Drawing of randomly displaced supercells: 2 s on 4 vCPUs (Intel Xeon).", "r²SCAN single point, 36 runs: from 13 s (48 atoms, 4 k-points) to 31 s (80 atoms, 2 k-points) on 4 vCPUs (AMD EPYC), summing to 12 min.", "r²SCAN single point, 54 runs: from 7 s (64 atoms, 4 k-points) to 18 s (80 atoms, 2×2×2 k-mesh) on 16 vCPUs (AMD EPYC), summing to 10 min.", "r²SCAN DFPT permittivity and Born charges with their ground state (16 atoms, 36 k-points, further k-points of its own for the field's response): 14 s on 16 vCPUs (AMD EPYC).", "phono3py and FourPhonon, phonon Boltzmann transport with three-phonon scattering and randomly sampled four-phonon processes, after a fit of force constants to given forces (16 atoms, 405 three-phonon q-points): 2.4 min on 16 vCPUs (AMD EPYC).", "Together these used 4.2 vCPU-hours."]}}